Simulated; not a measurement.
{"formula": "Ba2InMoO6", "space_group": "I4/mmm", "property": "lattice thermal conductivity", "of": {"temperature_K": 300}, "method": {"name": "the phonons' Boltzmann equation with three-phonon, four-phonon and isotope scattering but none by spins, and wave-like tunnelling between branches, on forces from r²SCAN+U", "program": "The DFT code, phono3py 4.13 and FourPhonon 1.3, with our own scripts for the force constants", "known_error": "Our test against measurement left out runs that failed such a check."}, "notes": ["The crystal is taken as perfectly ordered, and any mixing of its elements on one kind of site, as in a solid solution, would usually lower the conductivity, and greatly if their masses differ widely.", "An element's sites are numbered in the order in which the structure lists them.", "Wavevectors q are in the reciprocal axes of the conventional cell.", "The remaining notes are on the crystal's structure and ground state.", "The gap in r²SCAN+U may be too narrow, but a U on Mo or W can also open a gap in a crystal that is really a metal.", "r²SCAN+U can choose the wrong magnetic order, or give one to a crystal that really has none.", "A U can give moments to a compound with one d electron that really has none, as it does the metal SrVO₃, and VO₂, whose ions really pair."], "caution": "Some of these results are doubtful; see the notes after them.", "values": {"conductivity_W_per_m_K": null}, "structure": {"cell": {"a": 5.887, "c": 8.165}, "sites": [["Ba", "4d", 0, 0.5, 0.25], ["In", "2a", 0, 0, 0], ["Mo", "2b", 0, 0, 0.5], ["O", "4e", 0, 0, 0.2667], ["O", "8h", 0.2579, 0.2579, 0]], "relaxed_in": "r²SCAN+U (U = 2.7 eV on Mo)", "starting_structure": "a calculated one from the Alexandria database"}, "ground_state": {"method": "r²SCAN+U", "program": "dft", "energy_above_hull_meV_per_atom": 0, "magnetic_order": "antiferromagnetic"}, "notes_on_the_results": {"notes": ["Those differ slightly, which adds to the error of any difference between the runs, and can by itself fail a check.", "The conductivity isn't settled, since the fitted force constants miss the cubic forces by 26.0%, where the limit is 25%. That is a failure of the fit, which in a magnet or a metal can come of the electrons changing their state as the atoms move.", "The solution itself came to 5.11 W/(m K), as a mean over directions. That and the figures below may be far off, and count as no values. The force constants were fitted to the forces in 42 randomly displaced supercells, with Born charges found by perturbation theory with PBEsol+U, on the crystal as relaxed in that, with a U of 4.38 eV on Mo.", "By direction, the solution came to 5.08 W/(m K) in the plane of a and b, and 5.17 along c.", "The forces are those of the antiferromagnetic state that was calculated, at 0 K. Its spins or orbitals then have less symmetry than the crystal, so the fit averages the force constants over their domains, and misses the harmonic forces by 7.4%. Heat that the spins carry is left out, and so is their scattering of phonons. That scattering would lower the lattice's part, above all where the spins are disordered. In our test at 300 K, MnF₂, MnO and MnTe, and NiO and Fe₂O₃ with a U, came out at 0.7 to 1.4 times their measured conductivities, but Cr₂O₃ at 3.4 times.", "The heat capacity is 2.45 MJ/(m³ K). In displacements as large as classical thermal motion's, the cubic forces are 17% of the harmonic ones. The strongest bonds set that figure, which says little of a loosely held atom. Over all the modes, most of which carry little heat, the phonons' widths are on average 3.3% of their frequencies. Four-phonon collisions make 13% of the scattering of those that carry the heat.", "Half of the heat is carried by phonons below 79 cm⁻¹, and nine tenths below 224, in a spectrum that reaches 798. Half is carried by free paths of over 11 nm, in modes that hold 2.0% of the heat capacity. Half is carried by phonons that are faster than 3.1 km/s, and half by those that live longer than 5.0 ps. These medians follow whichever modes still carry the heat, so more scattering can raise them.", "By frequency, in steps of 50 cm⁻¹ from zero, the shares of the heat are 25, 33, 16, 14, 4, 2 and 2%, with 5% above 350. By branch, counted from the lowest at each wavevector, the first 6 carry 16, 16, 24, 2, 1 and 1%, and the other 24 together 41%.", "These are the 8 modes with the largest shares of the heat on this mesh of 810 wavevectors, each with its number of equivalent wavevectors, its frequency, speed and lifetime, and their joint share: branch 3 at q = (1/9, 0, 0), ×4, 38 cm⁻¹, 5.9 km/s, 38 ps, 6.6%; branch 3 at q = (1/9, 0, 1/5), ×8, 62 cm⁻¹, 5.5 km/s, 15 ps, 4.7%; branch 3 at q = (1/9, 1/9, 1/5), ×8, 71 cm⁻¹, 5.1 km/s, 12 ps, 2.9%; branch 1 at q = (1/9, 0, 0), ×4, 20 cm⁻¹, 3.2 km/s, 48 ps, 2.4%; branch 3 at q = (1/9, 1/9, 0), ×4, 53 cm⁻¹, 5.4 km/s, 16 ps, 2.1%; branch 1 at q = (1/9, 0, 1/5), ×8, 34 cm⁻¹, 3.1 km/s, 18 ps, 1.9%; branch 2 at q = (1/9, 1/9, 0), ×4, 31 cm⁻¹, 3.3 km/s, 36 ps, 1.8%; branch 1 at q = (1/9, 1/9, 1/5), ×8, 40 cm⁻¹, 3.1 km/s, 19 ps, 1.7%. The modes nearest Γ also stand for the longer waves that the mesh misses, so their shares, and those of the lowest frequencies, depend on the mesh.", "It would be 16% higher without four-phonon scattering, the same with one isotope of each element, and 1% lower by relaxation times, which treat every collision as resisting the flow. Tunnelling between modes gives 9% of it, or 0.46 W/(m K), which is left out of the shares of the heat above. Our own correction for the longest sound waves, which phono3py's mesh samples poorly, gives 11% of the conductivity. In grains of 100 nm, whose walls scatter every phonon, it is 3.99 W/(m K), or 78% as much. That includes 0.46 W/(m K) of tunnelling, which was calculated again with the walls' scattering added to the modes' widths. Of the heat in those grains, tunnelling aside, half is carried below 124 cm⁻¹ and nine tenths below 272, and the lowest three branches carry 44%. With tunnelling, the conductivity within such a grain is 3.90 W/(m K) along a, 3.90 along b and 4.19 along c. Tunnelling isn't calculated again for the mean values without four-phonon scattering and with one isotope of each element, but is held at 0.46 W/(m K).", "By the fitted force constants, the lowest optical mode at Γ is 64 cm⁻¹, moving the atoms mostly perpendicular to c, with 100% of its kinetic energy on O (100% on O2); and the lowest mode of the waves that double the cell, at the zone-boundary point q = (0, 0, 1), is 80 cm⁻¹, moving the atoms mostly along c, with 100% of its kinetic energy on Ba. A mode can be low because its atoms are heavy, so these shares needn't show which atom is held most loosely.", "A separate calculation of its harmonic spectrum, by frozen waves, found no imaginary mode at its own wavevectors."]}, "run_times": {"this_property": ["Drawing of randomly displaced supercells: 3 s on 4 vCPUs (AMD EPYC).", "r²SCAN+U single point, 46 runs (spin-polarised): from 34 s (60 atoms, 2×2×2 k-mesh) to 4.0 min (100 atoms, 12 k-points) on 16 vCPUs, summing to 65 min.", "r²SCAN+U single point, with its SCF unconverged (100 atoms, 2×2×2 k-mesh, spin-polarised): 27 min on 16 vCPUs (AMD EPYC).", "r²SCAN+U single point (100 atoms, 2×2×2 k-mesh, spin-polarised): 22 min on 32 vCPUs (AMD EPYC).", "r²SCAN+U single point (80 atoms, 4 k-points, spin-polarised): 30 min on 16 vCPUs (AMD EPYC).", "PBEsol+U single point, 4 runs (20 atoms, 32 k-points, spin-polarised): from 11 s (light settings) to 16 s on 4 vCPUs (AMD EPYC), summing to 52 s.", "PBEsol+U search for the lowest filling of the orbitals, 2 runs (20 atoms, 8 k-points, spin-polarised, light settings): 9 to 33 s each on 4 vCPUs (AMD EPYC).", "PBEsol+U relaxation, 2 runs (20 atoms, spin-polarised): 15 s (32 k-points, 8 steps) and 17 s (150 k-points, 2 steps) on 16 vCPUs (AMD EPYC).", "PBEsol+U single point with band energies, 2 runs (20 atoms, 150 k-points, spin-polarised): 16 s (bands at 15 k-points) and 18 s (bands at 59 k-points) on 16 vCPUs (AMD EPYC).", "PBEsol+U DFPT permittivity and Born charges with their ground state (20 atoms, 108 k-points, further k-points of its own for the field's response, spin-polarised): 1.9 min on 16 vCPUs (AMD EPYC).", "phono3py and FourPhonon, phonon Boltzmann transport with three-phonon scattering and randomly sampled four-phonon processes, after a fit of force constants to given forces (10 atoms, 810 three-phonon q-points): 2.4 min on 16 vCPUs (AMD EPYC).", "Together these used 46 vCPU-hours."]}}